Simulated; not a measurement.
{"step": "SiH2OC(CH3)(CHC(CH3)(O))* → acac* + SiH2*", "abbreviations": {"acac": "acetylacetonate, C5H7O2"}, "face": "Cu(111)", "about": "Part of a network of reactions for the thermal atomic layer deposition of Cu on itself. The slab was cut from the crystal at rev-vdW-DF2's lattice (a = 3.608 Å), and is 6.2 Å thick, with its lowest 50% of atoms held. In rev-vdW-DF2's tests of this slab with Cl, CO and an adatom, a finer k-mesh than the energies' moved an energy of adsorption by up to 0.02 eV (1.4%), a wider cell (where the site was the same) by 0.03 eV (2.2%), and more held layers by 0.04 eV (3.0%), where the percentages are of those energies' mean size.", "method": "Plane-wave PAW DFT in our DFT code. rev-vdW-DF2 made the structures and vibrations, from starts that learned potentials proposed, and r²SCAN+rVV10, optB88-vdW and RPBE are single points on those structures. optB88-vdW is close kin to rev-vdW-DF2, so their agreement shows little, and RPBE has no dispersion, so it binds large fragments too weakly. A star marks what is adsorbed. Each fragment is alone in its cell on a clean face, where a film that grows is crowded and rough. Energies are electronic, with no zero-point energy unless they say so. The slab is Cu64, with its lowest 32 atoms held, in a cell of 0.90 nm² by 25 Å, with a dipole correction. Its k-mesh is 2×2 shifted for structures and 4×4 shifted for energies, which are extrapolated from a Gaussian smearing of 0.2 eV. Each energy had a search for lower electronic states. rev-vdW-DF2's also tested for a magnet, and the other methods have spin only where it found one. Wavenumbers are with the slab held still, so by the reduced mass the stretch of a bond to one of its atoms is too low, by up to about half where that atom is much the lighter. Reactants and products are each at their lowest found, and apart, from runs that aren't among those timed here. Atoms count as bonded within 1.22 times the sum of their covalent radii plus 0.1 Å, and hollows of different stacking aren't told apart.", "search": "The learned potential PET-MAD began 18 scans and 40 guesses with the bonds half made, and refined the lowest, which it also tried at 24 other places. Another learned potential climbed from 32 copies of the lowest tops. DFT tried 3 of the lowest paths, and a lower one may exist. Moves between sites and conformers are taken to be faster than the step. One calculator jumped between all these structures, which is the likely cause of any warning on its trajectory's energy.", "known_errors": ["Against 15 barriers of small molecules on Ru, Rh, Ir and NiAl, derived from measurements (three are those of functionals that match molecular beams, one of them RPBE), the mean absolute error was 0.41 eV (46% of the mean size) in rev-vdW-DF2, 0.50 (55%) in r²SCAN+rVV10, 0.35 (39%) in optB88-vdW and 0.16 (18%) in RPBE. On average rev-vdW-DF2 put the 7 from the gas 0.56 eV (77%) too low, the 5 splittings on the surface 0.29 eV (31%) too low and the 3 recombinations 0.28 eV (22%) too high. In rev-vdW-DF2, 29 differences between them of over 0.2 eV (0.87 on average) were 58% off, and 86% had the right sign. So rev-vdW-DF2 missed our pass mark (0.2 eV and 25%, with differences under 50% off and 85% right in sign). RPBE met it. Trends between faces are barely tested. No measured case had a halogen, a precursor or a large ligand, or was on Mo or a silicide.", "A random 162 steps were searched again on PET-MAD alone, about three times as hard and from another seed. In rev-vdW-DF2 its top was over 0.1 eV lower (about 14% of a typical barrier) in 24, and that much higher in 11. Only 10 of the lower ones were converged saddles that lead to the products, and those were at most 0.5 eV lower.", "As a test of the program alone, VASP made r²SCAN+rVV10 single points on the same structures for 1099 steps of smaller fragments without spin. Its barriers differed from our DFT code's by a mean 0.004 eV (0.6% of their mean size), and by at most 0.03."], "outcome": "The top is a saddle that was converged on DFT's forces, with a negative curvature along its mode. DFT relaxations from its two sides gave the structures before and after it. Those could stop at 0.05 eV/Å, so either may be a shelf and no true minimum.", "top_above_the_reactants_eV": {"rev-vdW-DF2": 0.82, "r²SCAN+rVV10": 0.68, "optB88-vdW": 0.89, "RPBE": 0.96, "range": "0.28 eV, 33% of their mean size (0.21 eV without RPBE)"}, "reaction_energy_eV": {"rev-vdW-DF2": 0.68, "r²SCAN+rVV10": 0.46, "optB88-vdW": 0.76, "RPBE": 0.62, "range": "0.30 eV, 48% of their mean size (0.30 eV without RPBE)", "signs": "agree"}, "rates": {"about": "By transition-state theory, at kT/h over the highest in free energy of the top and the two sides, with no tunnelling, diffusion or count of equivalent paths. Where two fragments meet, a constant is per site, and is to be multiplied by both coverages. The adsorbate's atoms vibrate harmonically on a rigid slab, with imaginary modes and those under 50 cm⁻¹ raised to that, which understates the entropy of what is loosely bound.", "°C": [200, 300, 400], "forward": {"rev-vdW-DF2_zero_point_change_to_the_top_eV": -0.05, "rev-vdW-DF2_prefactor_over_the_top_at_300_°C_per_s": "1.7e+12", "log10_rate_constant_per_s": {"rev-vdW-DF2": [4.1, 5.5, 6.5], "r²SCAN+rVV10": [5.5, 6.7, 7.5], "optB88-vdW": [3.3, 4.9, 6.0], "RPBE": [2.6, 4.3, 5.5], "range": [2.9, 2.4, 2.0], "range_without_RPBE": [2.2, 1.8, 1.5]}}, "backward": {"rev-vdW-DF2_zero_point_change_to_the_top_eV": -0.01, "rev-vdW-DF2_prefactor_over_the_top_at_300_°C_per_s": "1.4e+12", "log10_rate_constant_per_s": {"rev-vdW-DF2": [10.9, 11.1, 11.3], "r²SCAN+rVV10": [9.9, 10.3, 10.6], "optB88-vdW": [10.9, 11.1, 11.3], "RPBE": [8.7, 9.3, 9.7], "range": [2.2, 1.8, 1.6], "range_without_RPBE": [1.0, 0.8, 0.7]}}}, "in_rev-vdW-DF2": {"apart": {"SiH2OC(CH3)(CHC(CH3)(O))*": "O to 1 Cu; Si to 3 Cu", "acac*": "O to 2 Cu (×2)", "SiH2*": "Si to 3 Cu; H to 1 Cu"}, "along_the_path": {"before": {"eV_against_the_top_on_the_structures_mesh": -0.8, "parting_O14–Si15_Å": 1.73, "bonded": "O to 1 Cu; Si to 3 Cu; H to 1 Cu"}, "top": {"eV_against_the_top_on_the_structures_mesh": 0.0, "parting_O14–Si15_Å": 2.62, "bonded": "O to 1 Cu (×2); C to 1 Cu; Si to 3 Cu; H to 1 Cu"}, "after": {"eV_against_the_top_on_the_structures_mesh": -0.03, "parting_O14–Si15_Å": 3.18, "bonded": "O to 1 Cu (×2); C to 1 Cu; Si to 3 Cu; H to 1 Cu"}}, "at_the_top": {"bonds_to_the_slab_Å": {"O6–Cu(s)": [2.04], "C7–Cu(s)": [2.3], "O14–Cu(s)": [2.14], "Si15–Cu(s)": [2.27, 2.34, 2.37], "H17–Cu(s)": [1.74]}, "own_bonds_Å": {"C1–C5": 1.51, "C5–O6": 1.27, "C5–C7": 1.44, "C7–C9": 1.44, "C9–C10": 1.51, "C9–O14": 1.27, "Si15–H16": 1.5, "Si15–H17": 1.6}, "bader_charge_e": -0.45, "bader_charges_e": {"C1": -0.01, "C5": 0.82, "O6": -1.13, "C7": -0.15, "C9": 0.79, "C10": -0.0, "O14": -1.14, "Si15": 1.38}, "work_function_eV": {"clean": 5.02, "with_it": 4.08}, "d_band_centre_of_the_bonded_atoms_when_clean_eV": -2.44, "largest_move_of_a_slab_atom_Å": 0.17, "wavenumbers_cm-1": "63i 56 67 83 96 105 113 121 168 177 191 201 230 295 368 387 404 456 498 518 548 577 627 843 894 896 970 986 995 996 1084 1174 1198 1329 1334 1348 1400 1408 1418 1426 1451 1494 1586 2089 2931 2934 2990 2992 3028 3034 3063", "structure_Å": "C1 0.00 0.00 3.21; H2 0.27 -0.18 4.26; H3 -0.26 -0.97 2.76; H4 -0.87 0.67 3.18; C5 1.21 0.58 2.51; O6 2.11 -0.22 2.12; C7 1.30 2.02 2.43; H8 0.44 2.55 2.85; C9 2.55 2.72 2.58; C10 2.54 4.04 3.31; H11 3.22 4.75 2.82; H12 1.54 4.48 3.38; H13 2.92 3.87 4.33; O14 3.67 2.27 2.17; Si15 5.99 3.42 1.75; H16 6.10 3.72 3.22; H17 6.17 1.83 1.78; Cu(s) 2.38 -0.29 0.09; Cu(s) 1.03 2.00 0.15; Cu(s) 3.65 1.93 0.05; Cu(s) 7.46 4.18 0.05; Cu(s) 4.86 4.23 -0.04; Cu(s) 6.22 1.84 0.04"}}, "run_times": ["a search for a fragment's poses with the learned potential PET-MAD (81 atoms): 952 s on 16 vCPUs (AMD EPYC).", "a search for a step's saddles with the learned potential PET-MAD (81 atoms): 588 s on 16 vCPUs (Intel Xeon).", "rev-vdW-DF2 search for a saddle and its ends in our DFT code, with the learned potential PET-MAD choosing the steps (81 atoms): 1,156 s on 16 vCPUs (Intel Xeon).", "rev-vdW-DF2 relaxation of a slab in our DFT code (64 atoms): 33 s on 16 vCPUs (AMD EPYC).", "rev-vdW-DF2 single point on a slab in our DFT code, with a search for lower electronic states, 3 runs (64 to 81 atoms): 22 to 497 s each on 16 vCPUs (AMD EPYC).", "r²SCAN+rVV10 single point on a slab in our DFT code, with a search for lower electronic states, 2 runs (64 to 81 atoms): 199 to 210 s each on 16 vCPUs (AMD EPYC).", "optB88-vdW single point on a slab in our DFT code, with a search for lower electronic states, 2 runs (64 to 81 atoms): 73 to 122 s each on 16 vCPUs (Intel Xeon).", "RPBE single point on a slab in our DFT code, with a search for lower electronic states, 2 runs (64 to 81 atoms): 50 to 62 s each on 16 vCPUs (AMD EPYC, Intel Xeon).", "searches for saddles and their ends with a learned potential, and not DFT (81 atoms): 14 s on one shared H100.", "rev-vdW-DF2 force constants of an adsorbate by finite differences in our DFT code, 3 runs (81 atoms): 619 to 700 s each on 16 vCPUs (AMD EPYC, Intel Xeon)."]}